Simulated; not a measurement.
{"formula": "Na2SnO3", "space_group": "C2/m", "property": "spin–orbit splittings at the band edges", "method": {"name": "r²SCAN with spin–orbit coupling", "program": "dft", "known_error": "In our tests on 11 semiconductors with no atom heavier than tellurium, r²SCAN's split-off energies were typically 5% under the measured ones (in Carrier and Wei, arXiv:cond-mat/0403409), while its gaps are usually too narrow, and its spin splittings have had only one test against measurement (Sakano et al., arXiv:1205.3005)."}, "notes": ["The bands, and so the gap, were made self-consistent with spin–orbit coupling, with no atom moved.", "The crystal has an inversion, which with time reversal keeps every level twofold, so no band's spins are split.", "Coordinates of k are in the reciprocal axes of the conventional cell.", "The remaining notes are on the crystal's structure and ground state.", "The gap in r²SCAN is typically 20 to 30% too narrow, by our tests."], "structure": {"cell": {"a": 5.537, "b": 9.574, "c": 5.751, "beta": 109.08}, "sites": [["Na", "2a", 0, 0, 0], ["Na", "2d", 0, 0.5, 0.5], ["Na", "4g", 0, 0.3421, 0], ["Sn", "4h", 0, 0.1674, 0.5], ["O", "4i", 0.2038, 0, 0.7129], ["O", "8j", 0.2432, 0.1842, 0.2877]], "relaxed_in": "r²SCAN", "starting_structure": "a calculated one from the Materials Project"}, "values": {"r²SCAN_gap_without_the_coupling_eV": 3.43, "r²SCAN_gap_with_the_coupling_eV": 3.43, "valence_top_at": "near k = (0.54, 0.46, −0.17)", "conduction_bottom_at": "Γ", "valence_spin_splitting_meV": 0, "valence_spin_splitting_coefficient_α_eV_Å": 0, "conduction_spin_splitting_meV": 0, "conduction_spin_splitting_coefficient_α_eV_Å": 0}, "measured": ["Measured on Na2SnO3 (C2/c): band gap 4.2 eV (powder, diffuse reflectance at room temperature)."], "ground_state": {"method": "r²SCAN", "program": "dft", "energy_above_hull_meV_per_atom": 0, "magnetic_order": "none"}, "notes_on_the_results": {"notes": ["Without the coupling, neither edge is a threefold level that lies clear of the other bands, so no split-off energy is given."]}, "run_times": {"this_property": ["r²SCAN+SOC single point with band energies (12 atoms, 4×4×4 k-mesh, with a search for the band edges over many further k-points): 11 s on 16 vCPUs (Intel Xeon)."]}}